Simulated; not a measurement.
{"formula": "CuPdScO4", "space_group": "Imma", "property": "band gap under pressure", "method": {"name": "r²SCAN, from cells of slightly less and more volume with the shape and atoms relaxed, at 0 K", "program": "dft", "known_error": "In our tests of r²SCAN on nine mostly stiff crystals without moments, the gap's dE/d ln V was on average 1.0 eV from the measured one and its dE/dP 7 meV per GPa, though a soft crystal's error per GPa can be many times that."}, "notes": ["The remaining notes are on the crystal's structure and ground state.", "r²SCAN binds monovalent Cu in oxides too weakly against divalent Cu and the metal, by about 0.1 eV for each Cu atom in our test against measurement. So it makes Cu₂O unstable against CuO and Cu, though the real one is stable.", "r²SCAN puts Cu's and Ag's filled d levels too high, so such a compound's gap is typically 0.8 to 1.5 eV too narrow, and can close."], "caution": "Some of these results are doubtful; see the notes after them.", "structure": {"cell": {"a": 6.102, "b": 6.202, "c": 8.495}, "sites": [["Cu", "4e", 0, 0.25, 0.6237], ["Pd", "4c", 0.25, 0.25, 0.25], ["Sc", "4a", 0, 0, 0], ["O", "8h", 0, 0.0233, 0.2503], ["O", "8i", 0.229, 0.25, 0.0083]], "relaxed_in": "r²SCAN", "starting_structure": "a calculated one from the Alexandria database"}, "values": {"gap_slope_with_pressure_meV_per_GPa": -0.4, "gap_slope_with_log_volume_eV": 0.06, "least_direct_gap_slope_with_log_volume_eV": 0.08, "hydrostatic_bulk_modulus_GPa": 162}, "ground_state": {"method": "r²SCAN", "program": "dft", "energy_above_hull_meV_per_atom": 123, "band_gap_eV": 0.25, "magnetic_order": "none"}, "notes_on_the_results": {"notes": ["With 1% less and more volume (steps of 0.01 in ln V), and the shape and atoms relaxed, the pressure changes by +1.65 and −1.58 GPa, which is a bulk modulus of 162 GPa. Each 1% of volume changes a by 0.29%, b by 0.27% and c by 0.44%.", "The r²SCAN gap changes by −1 meV when squeezed and by +1 meV when stretched, so dE/d ln V is 0.06 eV and dE/dP is −0.4 meV per GPa.", "The least direct gap changes by −1 meV when squeezed and by +1 meV when stretched, so its dE/d ln V is 0.08 eV and its dE/dP is −0.5 meV per GPa.", "A slope of under 1 eV in the volume is within the method's error, so even its sign is unsure."]}, "run_times": {"this_property": ["r²SCAN relaxation in a fixed cell, 8 runs (14 atoms, 6×6×6 k-mesh): from 12 s (1 step) to 21 s (5 steps) on 16 vCPUs (Intel Xeon), summing to 2.1 min.", "r²SCAN single point with band energies, 3 runs (14 atoms, 5×5×5 k-mesh, bands at 155 k-points): 11 to 15 s each on 16 vCPUs (Intel Xeon), summing to 38 s.", "Together these used 44 vCPU-minutes."]}}